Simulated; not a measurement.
{"formula": "LaMnO4", "space_group": "I4_1/amd", "property": "altermagnetism and spin splitting", "method": {"name": "r²SCAN+U (U = 1.7 eV on Mn)", "program": "dft", "known_error": "Its classing of a given order agreed with a second analysis for all 137 antiferromagnets in our tests, so it is as sure as the calculated order and structure."}, "notes": ["These values belong to the calculated collinear order, which may well not be the real one, and another order would have others.", "The remaining notes are on the crystal's structure and ground state.", "In our tests on oxides, the gap in r²SCAN with a U missed measured ones by 0.5 eV on average, and was about as often too wide as too narrow.", "r²SCAN+U can choose the wrong magnetic order, or give one to a crystal that really has none."], "structure": {"origin_choice": 2, "cell": {"a": 7.43, "c": 6.487}, "sites": [["La", "4a", 0, 0.75, 0.125], ["Mn", "4b", 0, 0.25, 0.375], ["O", "16h", 0, 0.0747, 0.2089]], "relaxed_in": "r²SCAN+U (U = 1.7 eV on Mn)", "starting_structure": "a guess, made by putting other elements into another crystal's structure, and relaxing or resizing it with learned potentials"}, "values": {"is_altermagnet": false, "largest_spin_moment_within_a_sphere_μB": 1.53}, "ground_state": {"method": "r²SCAN+U", "program": "dft", "energy_above_hull_meV_per_atom": 77, "magnetic_order": "antiferromagnetic"}, "notes_on_the_results": {"notes": ["In the calculated order, spins are opposed in all of the Mn–Mn pairs at 4.05 Å. The real crystal's pattern can be another.", "It isn't an altermagnet, since an inversion takes one spin's atoms to the other's, which makes the two spins' bands the same at every k-point. None of the orders that were searched is one.", "The remaining notes are on the crystal's structure and ground state.", "Another structure of this formula, one built by analogy with a form of LaCrO₄, in space group P2_1/c, lies 16 meV per atom below the crystal."]}}